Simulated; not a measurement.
{"title": "P₂(g) → P₂*, on GaAs(001)-c(4×4)α", "sort": "adsorption of a growth species", "process": "epitaxy on GaAs from the vapour, or its doping, pretreatment or contamination", "equation": "P₂(g) → P₂*", "surface": "GaAs(001)-c(4×4)α: blocks of three Ga–As dimers on a whole layer of As. It is clean. In the equation, * marks a group on the surface.", "molecules": ["diphosphorus"], "series": [{"series": "adsorption of a growth species, as the reaction changes (crystal: GaAs; face: (001)-c(4×4)α; cover: none)", "what_changes": "the reaction", "here": "P₂(g) → P₂*"}, {"series": "adsorption of a growth species, as the face changes (reaction: P₂(g) → P₂*; crystal: GaAs; cover: none)", "what_changes": "the face", "here": "(001)-c(4×4)α"}], "method": {"slab": "The slab has 8 atomic layers, and was built at the bulk's r²SCAN+rVV10 lattice constants. Its lowest two layers are held, as is the underside's ending of H on three dangling bonds in four. The top's reconstruction and cover were chosen, and weren't tested against others. For this record DFT relaxed all but the 28 held atoms of the slab's 74 (Ga₂₇As₃₅H₁₂), in a periodic cell of 11.30 by 11.30 Å at 90° (1.28 nm²) that is 25 Å high.", "dft": "Plane-wave PAW DFT in our DFT code, with a cutoff of 510 eV (around which the plane waves fade out), a 2×2 mesh of k-points shifted from Γ by 0.5 and 0.5 of a step, Gaussian smearing of 0.02 eV and a dipole correction. Each gas is one molecule in a box, at the same cutoff. Structures were converged on r²SCAN+rVV10's own forces, to 0.03 eV/Å unless a doubt says otherwise, by our optimiser, in which a learned potential only chooses the next point. Each energy is then a single point with a search for lower electronic states, magnetic ones included. The values in HSE06-D3(BJ), rev-vdW-DF2, RPBE and ωB97M-V are such single points on r²SCAN+rVV10's structures, and not those methods' own minima or saddles. RPBE has no dispersion term, so can put a state that dispersion binds, as it does a large adsorbed molecule, far too high.", "search": "Where a state's sites or forms were searched, that was done with the potential PET-MAD (PET-MAD-S 1.6, learned from r²SCAN without spin), with D3(BJ) added. DFT relaxed the lowest few, and its lowest is given, passing over any that were seen to have split or swapped atoms. A lower form may exist. The potential also began with the molecule inside the surface's bonds, and from the forms that like molecules took on like faces.", "warnings": "The optimiser's points go through the program's interface for dynamics, which can warn of a trajectory's energy whenever the search jumps to an unrelated structure. A real change of electronic state at a given structure shows against its single point, and is then listed as a doubt."}, "known_errors": ["This sort of step hasn't been checked against measurements. Where 17 of our saddles' energies from the gas were set against experiments, mostly for small molecules on silicon and metals, r²SCAN+rVV10 was off by 0.38 eV on average (70% of their mean size), and too low in 16. On the same structures the error was 0.30 eV (55%) in rev-vdW-DF2, 0.28 eV (51%) in RPBE.", "On our structures, mostly of non-metals, VASP's single points repeated 133 of r²SCAN+rVV10's barriers to 0.008 eV on average (1% of their mean size), and 159 reaction energies to 0.012 eV (1%). A finer k-mesh moved such values by under 0.01 eV on average (under 1%), and by 0.17 eV at most.", "Energies are electronic ones, extrapolated to no smearing, with no zero-point, thermal or entropy terms and no spin–orbit coupling. They hold for this slab and coverage, and the slab's size wasn't varied for this case."], "doubts": ["Some of these results are doubtful; see the notes after them."], "values": [{"quantity": "adsorption energy", "definition": "The energy with the molecule in the lowest place that was found, less that of the surface and the molecule apart, so it's negative where it binds. No path from the gas was calculated.", "eV": {"r²SCAN+rVV10": -1.76, "HSE06-D3(BJ)": -2.05, "rev-vdW-DF2": -1.57, "RPBE": -0.98}, "agreement": "The slab's 3 methods with dispersion agree on the sign, and span 0.48 eV, or 27% of r²SCAN+rVV10's value. RPBE, without dispersion, has the same sign as r²SCAN+rVV10."}], "states": {"about": "All of these are r²SCAN+rVV10's, unless a key names another method. An atom's number is its place in the cell, and a bonded neighbour is any atom within about 1.3 times the sum of the covalent radii, which at a saddle can be a mere contact. Bader's charges are left out where their basins were doubtful, and on a slab with covalent bonds between like atoms, where their signs can mislead. Löwdin's are on another scale, and are too positive by the electrons that their orbitals miss, as their mean shows. A slab's gap and edges are those of the whole thin slab at its k-points, surface states and underside included, so they aren't the material's own. Those points omit Γ, so they can overstate even the slab's gap, and serve only to compare states. Where a molecule has no bound empty level, its LUMO is a state of its box. The dipole is the whole cell's, and is positive where its positive end is on top.", "each": [{"state": "the surface", "formula": "Ga₂₇As₃₅H₁₂", "forms_relaxed_by_dft": 1, "loewdin_charges_e": {"mean of all atoms": 0.03}, "gap_eV": {"r²SCAN+rVV10": 1.16, "HSE06-D3(BJ)": 1.6}, "band_edges_from_the_vacuum_eV": {"r²SCAN+rVV10": {"highest_filled": -4.94, "lowest_empty": -3.79}, "HSE06-D3(BJ)": {"highest_filled": -5.14, "lowest_empty": -3.54}}, "dipole_e_Å": -0.17}, {"state": "P₂ in the gas", "formula": "P₂", "bonded_neighbours_Å": {"P1": "P2 1.89", "P2": "P1 1.89"}, "loewdin_charges_e": {"P1": 0.09, "P2": 0.09, "mean of all atoms": 0.09}, "homo_lumo_gap_eV": {"r²SCAN+rVV10": 4.07, "HSE06-D3(BJ)": 4.73}}, {"state": "P₂ on the surface", "formula": "Ga₂₇As₃₅P₂H₁₂", "forms_relaxed_by_dft": 10, "bonded_neighbours_Å": {"P75": "P76 2.26, Ga4 2.32, As6 2.42", "P76": "P75 2.26, Ga2 2.36, As3 2.40"}, "loewdin_charges_e": {"P75": -0.01, "P76": -0.02, "mean of all atoms": 0.03}, "gap_eV": {"r²SCAN+rVV10": 1.21, "HSE06-D3(BJ)": 1.66}, "band_edges_from_the_vacuum_eV": {"r²SCAN+rVV10": {"highest_filled": -5.15, "lowest_empty": -3.93}, "HSE06-D3(BJ)": {"highest_filled": -5.35, "lowest_empty": -3.69}}, "dipole_e_Å": -0.3, "positions_Å": "Ga2 8.93 3.43 16.41; As3 11.32 6.10 16.78; Ga4 6.32 6.10 16.45; As6 8.80 8.58 16.79; P75 7.91 6.70 18.03; P76 9.50 5.10 17.98"}]}, "notes_on_the_results": {"doubts": ["With the molecule on it, the slab's own Ga2–As3 and Ga4–As6 parted, so the adsorption energy includes that opening."]}, "run_times": ["relaxations with the learned potential PET-MAD and D3(BJ), 3 runs (76 atoms): 42 to 225 s each on 8 vCPUs (AMD EPYC, Intel Xeon).", "r²SCAN+rVV10 relaxation in our DFT code, with the learned potential PET-MAD choosing the steps, 12 runs (74 to 76 atoms): 70 to 732 s each on 16 vCPUs (AMD EPYC, Intel Xeon).", "r²SCAN+rVV10 single point in our DFT code, with a search for lower electronic states, 12 runs (74 to 76 atoms): 128 to 463 s each on 16 vCPUs (AMD EPYC, Intel Xeon).", "rev-vdW-DF2 single point in our DFT code, with a search for lower electronic states, 2 runs (74 to 76 atoms): 159 to 263 s each on 16 vCPUs (Intel Xeon).", "RPBE single point in our DFT code, with a search for lower electronic states, 2 runs (74 to 76 atoms): 107 to 168 s each on 16 vCPUs (Intel Xeon).", "HSE06-D3(BJ) single point in our DFT code, with a search for lower electronic states (74 atoms): 1,137 s on 16 vCPUs (Intel Xeon).", "r²SCAN+rVV10 relaxation of a molecule in our DFT code, with the learned potential PET-MAD choosing the steps (2 atoms): 28 s on 8 vCPUs (AMD EPYC).", "r²SCAN+rVV10 single point of a molecule in our DFT code, with a search for lower electronic states (2 atoms): 30 s on 8 vCPUs (AMD EPYC).", "rev-vdW-DF2 single point of a molecule in our DFT code, with a search for lower electronic states (2 atoms): 19 s on 8 vCPUs (AMD EPYC).", "RPBE single point of a molecule in our DFT code, with a search for lower electronic states (2 atoms): 9 s on 8 vCPUs (AMD EPYC).", "HSE06-D3(BJ) single point of a molecule in our DFT code, with a search for lower electronic states (2 atoms): 15 s on 8 vCPUs (AMD EPYC).", "ωB97M-V single point of a molecule in our DFT code, with a search for lower electronic states (2 atoms): 36 s on 8 vCPUs (AMD EPYC).", "HSE06-D3(BJ) single point in our DFT code, with a search for lower electronic states (76 atoms): 24 s on one H100.", "ωB97M-V single point in our DFT code, with a search for lower electronic states (76 atoms): 56 s on one H100."]}